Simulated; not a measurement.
{"formula": "Ba2Ru7O18", "space_group": "P-1", "property": "phonon spectrum", "method": {"name": "harmonic phonons by finite displacements in r²SCAN", "program": "The DFT code for the forces and phonopy 4.13 for the interpolation, with our own scripts for the force constants and sums", "known_error": "In our tests of r²SCAN on magnetic insulators, mostly with a U, the highest optical frequency at Γ, without any longitudinal shift, was typically 1% from the measured one and at worst 35% (17 crystals), and the entropy, which lacks the spins' part, up to 22% too low (4)."}, "notes": ["The force constants are from frozen waves at 8 distinct wavevectors, on a superlattice that is at least 13 Å across.", "The sums over the modes are given whether or not the crystal survives to each temperature, and leave out anharmonicity, thermal expansion and the spins' part.", "An instability between the calculated wavevectors could be missed, as could a weak one to a uniform strain.", "The Debye temperature is that of a Debye spectrum with the same mean frequency, and can lie far from the usual one, which rests on the sound waves.", "The dispersion's lines are in the reciprocal axes of the conventional cell, and run from Γ up to the wave that doubles the primitive cell. A point with * is interpolated, which is least sure for the lowest branches, and can make a real mode imaginary. Without the LO–TO splitting, its longitudinal modes may be too low at ζ = 0, and any interpolated point is less sure.", "Wavevectors q are in the reciprocal axes of the conventional cell.", "The remaining notes are on the crystal's structure and ground state.", "A non-collinear magnetic order, of which none was calculated, may be lower.", "r²SCAN can choose the wrong magnetic order, or give one to a crystal that really has none."], "caution": "Some of these results are doubtful; see the notes after them.", "values": {"has_imaginary_modes": false, "highest_frequency_cm-1": 758, "optical_frequencies_at_gamma_cm-1": [75, 82, 87, 94, 101, 109, 125, 140, 154, 154, 161, 167, 172, 185, 188, 193, 211, 215, 224, 225, 237, 242, 242, 251, 265, 272, 284, 295, 301, 311, 314, 322, 326, 335, 348, 355, 359, 365, 374, 377, 382, 386, 403, 404, 415, 424, 438, 443, 446, 451, 468, 472, 476, 486, 492, 495, 500, 504, 512, 518, 523, 538, 541, 554, 561, 572, 573, 581, 597, 619, 623, 637, 659, 660, 676, 723, 749, 757], "frequencies_at_zone_boundary_cm-1": {"q = (0, 0, 1/2)": [59, 67, 72, 72, 79, 85, 100, 109, 111, 113, 120, 135, 153, 168, 168, 175, 179, 184, 198, 204, 215, 224, 229, 237, 238, 247, 250, 261, 277, 284, 289, 301, 311, 316, 325, 329, 340, 340, 349, 359, 365, 374, 378, 381, 386, 396, 406, 423, 423, 434, 436, 438, 466, 469, 474, 478, 487, 493, 493, 496, 504, 516, 518, 526, 533, 536, 552, 568, 569, 574, 591, 595, 623, 631, 643, 650, 663, 669, 728, 754, 756], "q = (0, 1/2, 0)": [66, 72, 74, 83, 86, 90, 92, 110, 115, 123, 131, 140, 148, 159, 165, 167, 177, 178, 194, 217, 220, 224, 226, 233, 243, 244, 268, 272, 277, 286, 292, 300, 302, 311, 316, 321, 346, 354, 355, 359, 361, 375, 381, 384, 395, 395, 398, 410, 416, 428, 447, 448, 461, 466, 472, 478, 486, 491, 494, 495, 501, 518, 521, 524, 533, 541, 549, 561, 569, 575, 581, 598, 623, 629, 647, 648, 665, 675, 724, 754, 754], "q = (0, 1/2, 1/2)": [66, 72, 73, 81, 89, 90, 96, 107, 119, 122, 135, 136, 152, 165, 167, 168, 177, 182, 192, 204, 219, 226, 233, 234, 241, 258, 262, 268, 279, 284, 290, 297, 300, 304, 325, 328, 332, 348, 354, 361, 364, 373, 381, 383, 390, 395, 402, 405, 422, 429, 442, 442, 451, 466, 466, 473, 482, 488, 490, 498, 511, 519, 524, 527, 527, 546, 557, 562, 569, 580, 586, 604, 619, 625, 637, 662, 662, 678, 727, 753, 755], "q = (1/2, 0, 0)": [66, 70, 73, 85, 88, 96, 97, 102, 113, 124, 138, 140, 150, 150, 165, 177, 182, 187, 188, 194, 207, 224, 230, 234, 237, 247, 251, 272, 274, 279, 289, 306, 309, 311, 322, 328, 339, 345, 362, 363, 366, 367, 378, 384, 388, 391, 403, 416, 421, 428, 431, 457, 458, 461, 468, 478, 482, 489, 494, 502, 504, 514, 520, 522, 537, 541, 550, 562, 570, 573, 577, 603, 624, 626, 634, 655, 665, 674, 723, 751, 757], "q = (1/2, 0, 1/2)": [67, 72, 76, 78, 89, 92, 95, 98, 117, 119, 133, 142, 152, 155, 165, 169, 191, 193, 194, 198, 205, 222, 228, 241, 242, 244, 262, 263, 279, 282, 286, 298, 304, 313, 323, 333, 337, 337, 357, 364, 366, 367, 381, 385, 386, 390, 403, 414, 417, 431, 440, 445, 445, 467, 468, 470, 474, 488, 493, 500, 504, 506, 524, 531, 535, 544, 561, 569, 572, 575, 586, 605, 621, 628, 641, 656, 658, 671, 726, 751, 757], "q = (1/2, 1/2, 0)": [67, 69, 72, 80, 85, 97, 100, 103, 122, 123, 134, 141, 158, 159, 174, 179, 182, 182, 193, 200, 202, 220, 226, 237, 244, 256, 257, 268, 278, 286, 294, 298, 299, 313, 315, 319, 337, 349, 358, 364, 364, 377, 385, 387, 389, 393, 397, 408, 417, 425, 443, 443, 455, 461, 467, 468, 484, 484, 496, 498, 500, 513, 520, 527, 538, 539, 558, 561, 567, 578, 578, 591, 622, 631, 646, 656, 661, 673, 725, 751, 755], "q = (1/2, 1/2, 1/2)": [69, 72, 83, 84, 93, 99, 104, 109, 122, 126, 134, 143, 145, 162, 168, 171, 178, 188, 195, 197, 214, 217, 221, 233, 250, 254, 260, 268, 269, 284, 292, 295, 299, 309, 316, 323, 342, 354, 355, 365, 367, 377, 384, 386, 387, 394, 395, 412, 416, 421, 434, 444, 456, 460, 468, 472, 481, 483, 491, 496, 506, 509, 519, 521, 529, 544, 561, 562, 570, 576, 589, 604, 623, 624, 639, 655, 664, 676, 726, 751, 757]}, "dispersion_cm-1": {"(ζ, 0, 0)": {"ζ = 0": [0, 0, 0, 75, 82, 87, 94, 101, 109, 125, 140, 154, 155, 161, 167, 172, 185, 188, 193, 211, 215, 224, 225, 237, 242, 242, 251, 265, 272, 285, 295, 301, 311, 314, 323, 326, 335, 348, 355, 359, 365, 374, 377, 382, 386, 403, 404, 415, 424, 438, 443, 446, 451, 467, 472, 476, 486, 492, 495, 500, 504, 512, 518, 523, 538, 541, 554, 561, 572, 573, 581, 597, 619, 623, 637, 659, 660, 676, 723, 749, 757], "ζ = 1/4*": [42, 45, 73, 74, 86, 87, 93, 101, 111, 122, 138, 149, 151, 160, 164, 173, 182, 189, 191, 202, 214, 221, 226, 237, 239, 247, 252, 262, 278, 281, 292, 304, 309, 311, 322, 332, 334, 347, 359, 361, 364, 371, 377, 381, 385, 399, 406, 414, 423, 431, 436, 451, 453, 466, 467, 476, 489, 492, 496, 497, 503, 516, 518, 524, 535, 544, 550, 561, 570, 572, 581, 599, 622, 625, 636, 656, 663, 675, 723, 750, 757], "ζ = 1/2": [66, 70, 73, 85, 88, 96, 97, 102, 113, 124, 138, 140, 150, 150, 165, 177, 182, 187, 188, 194, 207, 224, 230, 234, 237, 247, 251, 272, 274, 279, 289, 306, 309, 311, 322, 328, 339, 345, 362, 363, 366, 367, 378, 384, 388, 391, 403, 416, 421, 428, 431, 457, 458, 461, 468, 478, 482, 489, 494, 502, 504, 514, 520, 522, 537, 541, 550, 562, 570, 573, 577, 603, 624, 626, 634, 655, 665, 674, 723, 751, 757]}, "(0, ζ, 0)": {"ζ = 0": [0, 0, 0, 75, 82, 87, 94, 101, 109, 125, 140, 154, 155, 161, 167, 172, 185, 188, 193, 211, 215, 224, 225, 237, 242, 242, 251, 265, 272, 285, 295, 301, 311, 314, 323, 326, 335, 348, 355, 359, 365, 374, 377, 382, 386, 403, 404, 415, 424, 438, 443, 446, 451, 467, 472, 476, 486, 492, 495, 500, 504, 512, 518, 523, 538, 541, 554, 561, 572, 573, 581, 597, 619, 623, 637, 659, 660, 676, 723, 749, 757], "ζ = 1/4*": [42, 45, 70, 75, 84, 87, 98, 104, 110, 122, 133, 145, 152, 162, 166, 168, 179, 187, 196, 207, 220, 223, 228, 235, 240, 246, 257, 268, 279, 282, 297, 301, 305, 313, 314, 327, 336, 348, 356, 361, 365, 376, 379, 382, 388, 399, 403, 413, 420, 432, 439, 456, 458, 464, 469, 476, 488, 488, 495, 499, 503, 516, 520, 523, 537, 541, 552, 561, 569, 573, 579, 598, 620, 629, 638, 656, 663, 675, 723, 750, 757], "ζ = 1/2": [66, 72, 74, 83, 86, 90, 92, 110, 115, 123, 131, 140, 148, 159, 165, 167, 177, 178, 194, 217, 220, 224, 226, 233, 243, 244, 268, 272, 277, 286, 292, 300, 302, 311, 316, 321, 346, 354, 355, 359, 361, 375, 381, 384, 395, 395, 398, 410, 416, 428, 447, 448, 461, 466, 472, 478, 486, 491, 494, 495, 501, 518, 521, 524, 533, 541, 549, 561, 569, 575, 581, 598, 623, 629, 647, 648, 665, 675, 724, 754, 754]}, "(0, 0, ζ)": {"ζ = 0": [0, 0, 0, 75, 82, 87, 94, 101, 109, 125, 140, 154, 155, 161, 167, 172, 185, 188, 193, 211, 215, 224, 225, 237, 242, 242, 251, 265, 272, 285, 295, 301, 311, 314, 323, 326, 335, 348, 355, 359, 365, 374, 377, 382, 386, 403, 404, 415, 424, 438, 443, 446, 451, 467, 472, 476, 486, 492, 495, 500, 504, 512, 518, 523, 538, 541, 554, 561, 572, 573, 581, 597, 619, 623, 637, 659, 660, 676, 723, 749, 757], "ζ = 1/4*": [34, 39, 56, 76, 84, 86, 95, 98, 110, 119, 134, 143, 155, 166, 169, 172, 184, 185, 195, 207, 211, 224, 231, 236, 239, 244, 255, 257, 275, 285, 291, 302, 312, 315, 323, 327, 338, 343, 352, 359, 367, 371, 378, 383, 384, 399, 406, 418, 426, 430, 441, 445, 458, 470, 473, 475, 489, 491, 494, 500, 503, 514, 518, 524, 534, 540, 553, 563, 571, 574, 587, 596, 621, 628, 639, 655, 662, 672, 726, 751, 757], "ζ = 1/2": [59, 67, 72, 72, 79, 85, 100, 109, 111, 113, 120, 135, 153, 168, 168, 175, 179, 184, 198, 204, 215, 224, 229, 237, 238, 247, 250, 261, 277, 284, 289, 301, 311, 316, 325, 329, 340, 340, 349, 359, 365, 374, 378, 381, 386, 396, 406, 423, 423, 434, 436, 438, 466, 469, 474, 478, 487, 493, 493, 496, 504, 516, 518, 526, 533, 536, 552, 568, 569, 574, 591, 595, 623, 631, 643, 650, 663, 669, 728, 754, 756]}}, "density_of_states": {"bin_width_cm-1": 40, "percent_of_modes": [0, 4, 7, 6, 7, 6, 6, 7, 6, 9, 6, 7, 8, 6, 6, 4, 4, 0, 4]}, "mean_frequency_cm-1": 366, "mean_frequency_by_element_cm-1": {"Ba": 90, "Ru": 250, "O": 442}, "debye_temperature_of_the_mean_frequency_K": 703, "widest_gap_cm-1": 44, "branch_groups": [{"branches": 72, "range_cm-1": [0, 606], "kinetic_energy_percent": {"O": 63, "Ru": 29}}, {"branches": 6, "range_cm-1": [617, 678], "kinetic_energy_percent": {"O": 95}}, {"branches": 1, "range_cm-1": [722, 728], "kinetic_energy_percent": {"O": 96}}, {"branches": 2, "range_cm-1": [749, 758], "kinetic_energy_percent": {"O": 96}}], "zero_point_energy_meV_per_atom": 68.1, "vibrational_free_energy_meV_per_atom": {"50 K": 68, "100 K": 67, "200 K": 58, "298 K": 43, "600 K": -40, "1000 K": -206}, "vibrational_entropy_J_per_K_mol_atoms": {"50 K": 1.2, "100 K": 4.4, "200 K": 11.8, "298 K": 18.5, "600 K": 33.4, "1000 K": 45.5}, "isochoric_heat_capacity_J_per_K_mol_atoms": {"50 K": 2.6, "100 K": 7.1, "200 K": 14.7, "298 K": 18.9, "600 K": 23.1, "1000 K": 24.2}, "isochoric_specific_heat_at_298_K_J_per_g_K": 0.401, "mean_on_site_force_constant_N_per_m": {"Ba": 74, "Ru": 485, "O": 207}, "rms_displacement_along_one_axis_at_298_K_Å": {"Ba": 0.09, "Ru": 0.056, "O": 0.076}, "rms_displacement_along_one_axis_at_0_K_Å": {"Ba": 0.038, "Ru": 0.03, "O": 0.054}, "rms_displacement_by_axis_at_298_K_Å": {"Ba": {"a": 0.083, "b": 0.087, "c": 0.099}, "Ru": {"a": 0.056, "b": 0.056, "c": 0.057}, "O": {"a": 0.077, "b": 0.075, "c": 0.076}}}, "structure": {"cell": {"a": 6.775, "b": 7.16, "c": 7.506, "alpha": 93.48, "beta": 94.39, "gamma": 115.28}, "sites": [["Ba", "2i", 0.3192, 0.6909, 0.1254], ["Ru", "1a", 0, 0, 0], ["Ru", "2i", 0.1759, 0.3841, 0.6998], ["Ru", "2i", 0.1973, 0.8772, 0.6823], ["Ru", "2i", 0.3917, 0.2775, 0.3822], ["O", "2i", 0.085, 0.2675, 0.9146], ["O", "2i", 0.0868, 0.7688, 0.4458], ["O", "2i", 0.1, 0.1298, 0.2529], ["O", "2i", 0.0999, 0.6011, 0.7702], ["O", "2i", 0.2728, 0.9942, 0.9277], ["O", "2i", 0.2903, 0.1738, 0.612], ["O", "2i", 0.3169, 0.512, 0.4854], ["O", "2i", 0.4801, 0.5605, 0.81], ["O", "2i", 0.4927, 0.913, 0.6674]], "relaxed_in": "r²SCAN", "starting_structure": "a calculated one from the Materials Project"}, "ground_state": {"method": "r²SCAN", "program": "dft", "energy_above_hull_meV_per_atom": 0, "magnetic_order": "antiferromagnetic"}, "notes_on_the_results": {"notes": ["With so small a gap the electrons are smeared by 0.15 eV, as a metal's are, which can put some of them across it.", "The band gap in r²SCAN is too small for Born charges, so the LO–TO splitting is left out near Γ, and the top of each band of modes may be too low. So may the highest frequency, and any gap between the bands may be too wide or not be real.", "The zone's boundary is listed only where a wave doubles the cell. The softest mode there has 50% of its kinetic energy on Ru, 31% on Ba and 18% on O, and moves the atoms mostly along a.", "The forces are those of its calculated antiferromagnetic order at 0 K.", "The remaining notes are on the crystal's structure and ground state.", "Against the structure on which the magnetic orders were first compared, the lowest one's relaxation shifts atoms by up to 0.07 Å.", "Without a U, the gap in r²SCAN of a compound with moments on an open d shell can be several times too narrow.", "The ground state leaves out spin–orbit coupling, which is strong on Ru, and can change or remove the moments, and with them the order and any gap."]}, "run_times": {"this_property": ["r²SCAN single point, 383 runs (spin-polarised): from 96 s (54 atoms, 96 k-points) to 8.9 min (108 atoms, 48 k-points) on 16 vCPUs (AMD EPYC), summing to 31 h.", "phonopy, phonon spectrum and thermal properties from given force constants (27 atoms): 4 s on 4 vCPUs (AMD EPYC).", "phonopy, phonon density of states from given force constants (27 atoms): 2 s on 4 vCPUs (AMD EPYC).", "phonopy, phonon dispersion from given force constants (27 atoms): 2 s on 4 vCPUs (AMD EPYC).", "Together these used 499 vCPU-hours."]}}